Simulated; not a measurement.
{"formula": "MgMnMo2N4", "space_group": "P2/c", "property": "lattice thermal conductivity", "of": {"temperature_K": 600}, "method": {"name": "the phonons' Boltzmann equation with three-phonon, four-phonon and isotope scattering but none by spins, and wave-like tunnelling between branches, on forces from r²SCAN", "program": "The DFT code, phono3py 4.13 and FourPhonon 1.3, with our own scripts for the force constants", "known_error": "In our test of r²SCAN near 300 K on 44 crystals that are bonded in three dimensions, it lay typically 13% above single crystals' measured values and 50% above polycrystals', and one in ten was off by a factor of 2. None of those was a metal or a magnet, or held hydrogen."}, "notes": ["The conductivity is a mean over directions, for the perfect lattice as it is at 0 K, whether or not that survives to this temperature.", "The force constants were fitted to the forces in 46 randomly displaced supercells, with Born charges found by perturbation theory with PBEsol+U, on the crystal as relaxed in that, with a U of 3.9 eV on Mn and 4.38 eV on Mo.", "The forces are those of the antiferromagnetic state that was calculated, at 0 K. Heat that the spins carry is left out, and so is their scattering of phonons. That scattering would lower the lattice's part, above all where the spins are disordered. In our test at 300 K, MnF₂, MnO and MnTe, and NiO and Fe₂O₃ with a U, came out at 0.7 to 1.4 times their measured conductivities, but Cr₂O₃ at 3.4 times.", "The strongest bonds set the cubic forces' share, which says little of a loosely held atom.", "The carriers' medians are weighted by the heat that each mode carries, and that of the free path needn't be the product of the other two. These medians follow whichever modes still carry the heat, so more scattering can raise them.", "The carriers' speed along a direction is only its part that way, and the figures that name no direction are of the mean.", "Branches are counted from the lowest at each wavevector.", "The phonons' mesh has 405 wavevectors, and a listed mode's share of the heat is that of all its equivalent wavevectors together. The modes nearest Γ also stand for the longer waves that the mesh misses, so their shares, and those of the lowest frequencies, depend on the mesh. The four-phonon rates are sampled at random, so the lifetime and share of a mode that is scattered mostly that way can be far off.", "Tunnelling between branches is in the conductivity, and is left out of the shares of the heat and of the medians.", "The crystal is taken as perfectly ordered, and any mixing of its elements on one kind of site, as in a solid solution, would usually lower the conductivity, and greatly if their masses differ widely.", "An element's sites are numbered in the order in which the structure lists them.", "The heat capacity and the diffusivity too are the vibrations' alone.", "Wavevectors q are in the reciprocal axes of the conventional cell.", "The remaining notes are on the crystal's structure and ground state.", "r²SCAN can choose the wrong magnetic order, or give one to a crystal that really has none."], "caution": "The crystal's structure or ground state is in some doubt; see the notes after the results.", "structure": {"cell": {"a": 10.93, "b": 2.896, "c": 5.026, "beta": 90.03}, "sites": [["Mg", "2e", 0, 0.2499, 0.25], ["Mn", "2f", 0.5, 0.2094, 0.25], ["Mo", "4g", 0.248, 0.2503, 0.2504], ["N", "4g", 0.1283, 0.25, 0.5834], ["N", "4g", 0.3668, 0.2522, 0.5836]], "relaxed_in": "r²SCAN", "starting_structure": "a calculated one from the Open Quantum Materials Database"}, "values": {"conductivity_W_per_m_K": 12, "conductivity_by_axis_W_per_m_K": {"a": 4.4, "b": 17, "c": 16}, "isotopically_pure_conductivity_W_per_m_K": 13, "conductivity_in_100_nm_grains_W_per_m_K": 11, "conductivity_by_axis_within_one_100_nm_grain_W_per_m_K": {"a": 3.8, "b": 14, "c": 14}, "frequency_below_which_heat_is_carried_in_100_nm_grains_cm-1": {"50%": 203, "90%": 325}, "percent_of_heat_by_the_lowest_three_branches_in_100_nm_grains": 21, "lattice_thermal_diffusivity_mm2_per_s": 3.3, "isochoric_heat_capacity_MJ_per_m3_K": 3.79, "heat_carriers": {"median_free_path_nm": 12, "median_speed_km_per_s": 3.9, "median_lifetime_ps": 3.0, "percent_of_heat_capacity_that_carries_half_the_heat": 4.5}, "heat_carriers_along_the_best_direction": {"median_speed_km_per_s": 3.1, "median_lifetime_ps": 2.9, "percent_of_heat_capacity_that_carries_half_the_heat": 3.1}, "heat_carriers_along_the_worst_direction": {"median_speed_km_per_s": 3.4, "median_lifetime_ps": 3.2, "percent_of_heat_capacity_that_carries_half_the_heat": 0.44}, "frequency_below_which_heat_is_carried_cm-1": {"50%": 193, "90%": 317}, "percent_of_heat_by_frequency_cm-1": {"0 to 50": 4, "50 to 100": 15, "100 to 150": 13, "150 to 200": 19, "200 to 250": 22, "250 to 300": 13, "300 to 350": 5, "350 to 400": 2, "400 to 450": 1, "over 450": 5}, "percent_of_heat_by_branch": {"1": 4, "2": 13, "3": 8, "4": 5, "5": 7, "6": 4, "7 to 48": 59}, "modes_that_carry_the_most_heat": [{"branch": 3, "at": "q = (0, 0, 1/9)", "equivalent_wavevectors": 2, "frequency_cm-1": 64, "speed_km_per_s": 8.2, "lifetime_ps": 15, "percent_of_heat": 1.9}, {"branch": 2, "at": "q = (0, 0, 1/9)", "equivalent_wavevectors": 2, "frequency_cm-1": 38, "speed_km_per_s": 5.0, "lifetime_ps": 37, "percent_of_heat": 1.7}, {"branch": 3, "at": "q = (0, 1/15, 0)", "equivalent_wavevectors": 2, "frequency_cm-1": 66, "speed_km_per_s": 8.1, "lifetime_ps": 12, "percent_of_heat": 1.5}, {"branch": 2, "at": "q = (0, 1/15, 0)", "equivalent_wavevectors": 2, "frequency_cm-1": 40, "speed_km_per_s": 5.1, "lifetime_ps": 31, "percent_of_heat": 1.5}, {"branch": 5, "at": "q = (1/3, 0, 0)", "equivalent_wavevectors": 2, "frequency_cm-1": 92, "speed_km_per_s": 8.7, "lifetime_ps": 4.9, "percent_of_heat": 1.0}, {"branch": 2, "at": "q = (1/3, 1/15, 0)", "equivalent_wavevectors": 4, "frequency_cm-1": 69, "speed_km_per_s": 5.6, "lifetime_ps": 7.4, "percent_of_heat": 1.0}, {"branch": 2, "at": "q = (0, 1/15, 1/9)", "equivalent_wavevectors": 4, "frequency_cm-1": 54, "speed_km_per_s": 4.7, "lifetime_ps": 12, "percent_of_heat": 0.9}, {"branch": 3, "at": "q = (0, 1/15, 1/9)", "equivalent_wavevectors": 4, "frequency_cm-1": 89, "speed_km_per_s": 7.1, "lifetime_ps": 5.0, "percent_of_heat": 0.8}], "heat_capacity_weighted_anharmonic_linewidth_percent_of_frequency": 1.3, "cubic_forces_at_classical_thermal_displacements_percent_of_harmonic": 14, "four_phonon_percent_of_heat_carrying_phonons_scattering": 18, "tunnelling_percent_of_conductivity": 4}, "ground_state": {"method": "r²SCAN", "program": "dft", "energy_above_hull_meV_per_atom": 51, "magnetic_order": "antiferromagnetic"}, "notes_on_the_results": {"notes": ["The conductivity would be 30% higher without four-phonon scattering, and 7% lower in the relaxation-time approximation.", "Our own correction for the longest sound waves, which phono3py's mesh samples poorly, gives 6% of the conductivity.", "The grains' walls are taken to scatter every phonon. The conductivity in grains includes 0.53 W/(m K) of tunnelling, which was calculated again with the walls' scattering added to the modes' widths. The values by axis within one grain include tunnelling.", "Tunnelling isn't calculated again for the mean values without four-phonon scattering and with one isotope of each element, but is held at 0.52 W/(m K).", "By the fitted force constants, the lowest optical mode at Γ is 88 cm⁻¹, moving the atoms mostly along b, with 82% of its kinetic energy on Mo and 17% on N; and the lowest mode of the waves that double the cell, at q = (1/2, 0, 0), is 46 cm⁻¹, moving the atoms mostly along b, with 70% of its kinetic energy on Mo, 19% on N (11% on N1) and 10% on Mg. A mode can be low because its atoms are heavy, so these shares needn't show which atom is held most loosely.", "A separate calculation of its harmonic spectrum, by frozen waves, found no imaginary mode at its own wavevectors.", "The remaining notes are on the crystal's structure and ground state.", "The crystal's relaxation began in space group P-3m1 with 8 atoms in the primitive cell, and didn't keep that symmetry.", "A non-collinear magnetic order, of which none was calculated, is likely to be lower.", "Without a U, the gap in r²SCAN of a compound with moments on an open d shell can be several times too narrow."]}, "run_times": {"this_property": ["Drawing of randomly displaced supercells: 2 s on 4 vCPUs (AMD EPYC).", "r²SCAN single point, 50 runs (spin-polarised): from 47 s (128 atoms, 8 k-points) to 7.8 min (160 atoms, 16 k-points) on 16 vCPUs, summing to 1.7 h.", "PBEsol+U single point (32 atoms, 35 k-points, spin-polarised): 27 s on 4 vCPUs (Intel Xeon).", "PBEsol+U single point, 2 runs (32 atoms, spin-polarised): 26 s (120 k-points) and 38 s (160 k-points) on 16 vCPUs (Intel Xeon).", "PBEsol+U relaxation (32 atoms, 60 k-points, spin-polarised, 6 steps): 38 s on 16 vCPUs (Intel Xeon).", "PBEsol+U single point with band energies, 3 runs (32 atoms, 120 k-points, spin-polarised): from 39 s (bands at 35 k-points) to 79 s (bands at 44 k-points) on 16 vCPUs (Intel Xeon), summing to 2.9 min.", "PBEsol+U DFPT permittivity and Born charges with their ground state (32 atoms, 72 k-points, further k-points of its own for the field's response, spin-polarised): 5.7 min on 16 vCPUs (Intel Xeon).", "phono3py and FourPhonon, phonon Boltzmann transport with three-phonon scattering and randomly sampled four-phonon processes, after a fit of force constants to given forces (16 atoms, 405 three-phonon q-points): 5.1 min on 16 vCPUs (AMD EPYC).", "Together these used 31 vCPU-hours."]}}